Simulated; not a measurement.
{"formula": "WCo2Rh", "space_group": "Amm2", "property": "orbital make-up of the electronic states", "method": {"name": "r²SCAN, with Löwdin's projections of the states", "program": "our DFT code", "known_error": "In our tests on 61 crystals, our DFT code and VASP agreed within 0.05 eV on a centre and 1 point on a share nine times in ten, but another choice of orbitals often changes a share by 10 to 60% of itself, and typically moves a centre by 0.1 eV, or by 0.3 for an early metal's d and 0.7 for a metal's p."}, "notes": ["Our DFT code projects the states on free atoms' orbitals, made orthogonal by Löwdin's method, and our own script averages over energy, so counts and shares are approximate.", "A shell's centre is the mean energy of the middle 80% of its filled states, over all its element's atoms, and its marks are the means around their 10% and 90% points. Its count includes its share of the bonds, so a formally empty shell has one too.", "Energies are from the Fermi level, and states are counted down to −12 eV, or −17 for W 5d. A shell may have gaps between its marks, so its centre is a mean and needn't be a level. Weight in a distant band can pull a mark far out, and the centre too.", "Densities of states are of both spins, and are converged to about 5%, except beside narrow peaks and in dips. Those at the Fermi level are averaged over about 0.1 eV, so beside a steep edge they take in its tail.", "The rest of the states lies in shells that aren't named, such as most elements' outer s, or in no orbital, as between the atoms. Most metals' empty p shells aren't projected on, so their neighbours' counts and shares take in part of that weight.", "These states are calculated without spin–orbit coupling, which would split W 5d.", "The remaining notes are on the crystal's structure and ground state.", "r²SCAN puts the magnetic metals Cr, Fe and Co too low in energy beside many of their compounds, so one that has been made can seem unstable, most of all where that element is among its competing phases.", "r²SCAN can give a metal moments that are too large, or that the real one lacks, and can choose the wrong order."], "structure": {"cell": {"a": 4.219, "b": 5.251, "c": 9.073}, "sites": [["W", "2a", 0, 0, 0], ["W", "2b", 0.5, 0, 0.3419], ["Co", "2a", 0, 0, 0.5077], ["Co", "2b", 0.5, 0, 0.838], ["Co", "4d", 0, 0.2478, 0.7603], ["Rh", "4e", 0.5, 0.2453, 0.5928]], "relaxed_in": "r²SCAN", "starting_structure": "a calculated one from the Open Quantum Materials Database"}, "values": {"filled_shells": {"W 5d": {"electrons_per_atom": 5.0, "centre_eV": -3.38, "lower_mark_eV": -5.7, "upper_mark_eV": -0.9}, "Co 3d": {"electrons_per_atom": 7.8, "centre_eV": -2.34, "lower_mark_eV": -4.5, "upper_mark_eV": -0.7}, "Rh 4d": {"electrons_per_atom": 8.2, "centre_eV": -3.63, "lower_mark_eV": -5.8, "upper_mark_eV": -1.2}}, "states_at_the_fermi_level_per_eV_per_atom": 0.51, "mean_states_per_eV_per_atom_in_ranges_from_the_fermi_level": {"−1.5 to 0 eV": 1.24, "−0.3 to 0 eV": 0.57, "0 to 0.3 eV": 0.51, "0 to 1.5 eV": 0.84}, "shares_at_the_fermi_level_percent": {"Co 3d": 55, "W 5d": 17, "Rh 4d": 16, "the rest": 12}, "states_at_the_fermi_level_per_eV_per_atom_of_its_element": {"W 5d": 0.35, "Co 3d": 0.57, "Rh 4d": 0.32}}, "ground_state": {"method": "r²SCAN", "program": "our DFT code", "energy_above_hull_meV_per_atom": 90, "magnetic_order": "antiferromagnetic"}, "notes_on_the_results": {"notes": ["Within 1.5 eV of the Fermi level the density of states, per eV and atom and averaged over about 0.1 eV, is highest (1.75) at −1.35 eV. Within 1.5 eV of the Fermi level it is lowest (0.48) at +0.20 eV."]}, "run_times": {"this_property": ["Our DFT code, r²SCAN single point with density of states (16 atoms, 252 k-points, 1,664-point k-mesh for the density of states, spin-polarised): 4.3 min on 16 vCPUs (Intel Xeon)."]}}